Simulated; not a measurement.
{"formula": "La2ZnPtO6", "space_group": "R-3", "property": "effective masses", "method": {"name": "r²SCAN without spin–orbit coupling or phonons, as the bare bands' conductivity masses, averaged over each edge's carriers at 300 K", "program": "The DFT code and BoltzTraP2 26.3.1", "known_error": "We have no test on the edges of a gap that may lie between d levels, whose masses depend strongly on the functional."}, "notes": ["A carrier's mass is the harmonic mean over directions.", "The distance to the next band is the least at one k-point, among the states within 0.1 eV of the edge.", "Coordinates of k are in the reciprocal axes of the conventional cell.", "The remaining notes are on the crystal's structure and ground state.", "The gap of an oxide of Zn, Cd, In or tetravalent Sn in r²SCAN is often half the real one."], "structure": {"cell": {"a": 5.708, "c": 13.307}, "sites": [["La", "6c", 0, 0, 0.2507], ["Zn", "3a", 0, 0, 0], ["Pt", "3b", 0, 0, 0.5], ["O", "18f", 0.0047, 0.4204, 0.2497]], "relaxed_in": "r²SCAN", "starting_structure": "a calculated one, made by putting other elements into a structure from the Materials Project or the Crystallography Open Database and relaxing it with the learned potential PET-OMat"}, "values": {"electron_mass_mₑ": 1.2, "electron_masses_by_direction_mₑ": {"in the ab plane": 1.3, "along c": 1.1}, "electron_density_of_states_mass_mₑ": 2.5, "effective_density_of_conduction_states_at_300_K_per_cm3": 1e+20, "conduction_bottom_at": "zone-boundary point k = (0, 0.5, 1)", "distance_to_the_next_conduction_band_eV": 1.17, "hole_mass_mₑ": 2.2, "hole_masses_by_direction_mₑ": {"in the ab plane": 2.4, "along c": 1.9}, "hole_density_of_states_mass_mₑ": 4.4, "effective_density_of_valence_states_at_300_K_per_cm3": 2.3e+20, "valence_top_at": "zone-boundary point k = (0, 0.5, 1)", "distance_to_the_next_valence_band_eV": 0.3}, "ground_state": {"method": "r²SCAN", "program": "dft", "energy_above_hull_meV_per_atom": 12, "magnetic_order": "none"}, "notes_on_the_results": {"notes": ["The remaining notes are on the crystal's structure and ground state.", "The crystal lies 12 meV per atom above another structure of this formula, one built by analogy with a form of Pr₂ZnPtO₆, in space group P2_1/c."]}, "run_times": {"this_property": ["r²SCAN single point with band energies (10 atoms, 4×4×4 k-mesh, bands at 78 k-points): 13 s on 4 vCPUs (AMD EPYC).", "r²SCAN single point with band energies, 4 runs (10 atoms, 4×4×4 k-mesh): from 7 s (bands at 283 k-points) to 12 s (bands at 320 k-points) on 16 vCPUs (AMD EPYC), summing to 37 s.", "BoltzTraP2, band interpolation and Boltzmann transport (10 atoms, 3 bands, 564 irreducible k-points): 10 s on 4 vCPUs (AMD EPYC).", "Together these used 11 vCPU-minutes."]}}